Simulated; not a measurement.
{"step": "CH3C(CH2)N* → CH3CN* + CH2*", "covered_by": "Si*, 18 in the cell, or 16.1 a nm²", "face": "CoSi₂(111)", "about": "Part of a network of reactions for the thermal atomic layer deposition of CoSi2 on itself. The slab was cut from the crystal at rev-vdW-DF2's lattice (a = 5.349 Å), and is 10.7 Å thick, with its lowest 50% of atoms held and Si outermost. In rev-vdW-DF2 it had the lowest surface energy of 18 endings of 9 low-index faces that aren't polar, each in its smallest cell, at chemical potentials midway between those of the film's equilibria with its two neighbouring solids. In rev-vdW-DF2's tests of this slab with Cl, CO and an adatom, a finer k-mesh than the energies' moved an energy of adsorption by up to 0.02 eV (1.6%), a wider cell (where the site was the same) by 0.01 eV (1.2%), and more held layers by 0.09 eV (7.5%), where the percentages are of those energies' mean size.", "method": "Plane-wave PAW DFT in our DFT code. rev-vdW-DF2 made the structures and vibrations, from starts that learned potentials proposed, and r²SCAN+rVV10, optB88-vdW and RPBE are single points on those structures. optB88-vdW is close kin to rev-vdW-DF2, so their agreement shows little. RPBE has no dispersion, so it binds large fragments too weakly, to the slab and to each other. A star marks what is adsorbed. Energies are electronic, with no zero-point energy unless they say so. PET-MAD ran with D3 dispersion. The slab is Co36Si72, with its lowest 54 atoms held, in a cell of 1.12 nm² by 32.5 Å, with a dipole correction. Its k-mesh is 2×2 shifted for structures and 3×3 shifted for energies, which are extrapolated from a Gaussian smearing of 0.2 eV. Each energy had a search for lower electronic states. rev-vdW-DF2's also tested for a magnet, and the other methods have spin only where it found one. In a bond or a structure the slab's atoms are marked (s) and the layer's (l), and z is from the slab's highest atom under the layer alone. Atoms count as bonded within 1.22 times the sum of their covalent radii plus 0.1 Å, and hollows of different stacking aren't told apart. Wavenumbers are with the slab held still, so by the reduced mass the stretch of a bond to one of its atoms is too low, by up to about half where that atom is much the lighter. The layer is held still too, so the stretch of a heavy atom's bond to one of its light atoms can be several times too low. The layer serves as the surface. Its atoms stay near their places in the lowest arrangement found in which all touch the slab, and none of the slab's moves by over about 1.8 Å. Each energy is taken against that layer alone. Whatever the equation names is added to the whole layer. Whether such a layer would form, or last at a process's temperature, isn't tested here. Each reactant and product is at its lowest found, in a cell of its own with the whole layer.", "the_layer_alone_in_rev-vdW-DF2": {"copies_by_their_bonds": {"Si to 1 Si": 9, "Si to 1 Co and 3 Si": 9}, "contacts_of_bonding_length_between_copies": {"Si–Si": 27}}, "search": "The learned potential PET-MAD began 18 scans and 40 guesses with the bonds half made, and refined the lowest. DFT tried 2 of its lowest paths, and a lower one may exist. Moves between sites are taken to be faster than the step.", "known_errors": ["Against 15 barriers of small molecules on Ru, Rh, Ir and NiAl, derived from measurements (three are those of functionals that match molecular beams, one of them RPBE), the mean absolute error was 0.41 eV (46% of the mean size) in rev-vdW-DF2, 0.50 (55%) in r²SCAN+rVV10, 0.35 (39%) in optB88-vdW and 0.16 (18%) in RPBE. On average rev-vdW-DF2 put the 7 from the gas 0.56 eV (77%) too low, the 5 splittings on the surface 0.29 eV (31%) too low and the 3 recombinations 0.28 eV (22%) too high. In rev-vdW-DF2, 29 differences between them of over 0.2 eV (0.87 on average) were 58% off, and 86% had the right sign. So rev-vdW-DF2 missed our pass mark (0.2 eV and 25%, with differences under 50% off and 85% right in sign). RPBE met it. Trends between faces are barely tested. No measured case had a halogen, a precursor or a large ligand, or was on Mo or a silicide.", "That check is of clean faces. Among spectators only two values were checked, water's binding among O on Ru and CO's barrier to burning among O on Rh (with 0.44 of a layer, against the measured 0.5), and the mean absolute error was 0.18 eV (20% of the mean size) in rev-vdW-DF2, 0.33 (37%) in r²SCAN+rVV10, 0.18 (21%) in optB88-vdW and 0.27 (30%) in RPBE. These are too few for a pass.", "A lower arrangement may exist. A fragment that is no step's reactant has seldom had such a start.", "Of 161 random states and tops on covered faces, a search twice as long from another seed found one lower by over 0.1 eV for 29 (18%), by 1.12 eV at most, and only a higher one for 25. It found one for 1 of the 2 that had none.", "In 14 random cases with no spin in the narrower cells, VASP's r²SCAN+rVV10 gave the saddles' heights over their two ends within 0.008 eV of this program's on average (1.0% of their mean size), and 0.04 eV at worst."], "outcome": "The top is a saddle that was converged on DFT's forces, with a negative curvature along its mode. DFT relaxations from its two sides gave the structures before and after it. Those could stop at 0.05 eV/Å, so either may be a shelf and no true minimum.", "top_above_the_reactants_eV": {"covered": {"rev-vdW-DF2": 1.89, "r²SCAN+rVV10": 2.04, "optB88-vdW": 1.87, "RPBE": 2.0, "range": "0.17 eV, 9% of their mean size (0.17 eV without RPBE)"}, "clean": {"rev-vdW-DF2": 1.59, "r²SCAN+rVV10": 1.54, "optB88-vdW": 1.67, "RPBE": 1.7}}, "top_above_the_products_eV": {"covered": {"rev-vdW-DF2": 0.54, "r²SCAN+rVV10": 0.66, "optB88-vdW": 0.5, "RPBE": 0.61, "range": "0.16 eV, 28% of their mean size (0.16 eV without RPBE)"}, "clean": {"rev-vdW-DF2": 0.8, "r²SCAN+rVV10": 0.81, "optB88-vdW": 0.85, "RPBE": 0.86}}, "reaction_energy_eV": {"covered": {"rev-vdW-DF2": 1.35, "r²SCAN+rVV10": 1.38, "optB88-vdW": 1.37, "RPBE": 1.38, "range": "0.03 eV, 2% of their mean size (0.03 eV without RPBE)", "signs": "agree"}, "clean": {"rev-vdW-DF2": 0.79, "r²SCAN+rVV10": 0.73, "optB88-vdW": 0.82, "RPBE": 0.84}}, "rise_of_the_top_from_the_clean_face_eV": {"rev-vdW-DF2": 0.69, "r²SCAN+rVV10": 0.92, "optB88-vdW": 0.51, "RPBE": 0.48, "range": "0.44 eV, 68% of their mean size (0.41 eV without RPBE)", "signs": "agree"}, "rates": {"about": "By transition-state theory, at kT/h over the highest in free energy of the top and the two sides, with no tunnelling, diffusion or count of equivalent paths. Where two fragments meet, a constant is per site, and is to be multiplied by both coverages. The adsorbate's atoms vibrate harmonically on a rigid slab, with imaginary modes and those under 50 cm⁻¹ raised to that, which understates the entropy of what is loosely bound. They leave out the layer's own vibrations and the entropy of its arrangements.", "°C": [200, 300, 400], "forward": {"rev-vdW-DF2_zero_point_change_to_the_top_eV": -0.12, "rev-vdW-DF2_prefactor_over_the_top_at_300_°C_per_s": "5.9e+12", "log10_rate_constant_per_s": {"rev-vdW-DF2": [-6.1, -2.7, -0.4], "r²SCAN+rVV10": [-7.7, -4.1, -1.5], "optB88-vdW": [-6.0, -2.6, -0.2], "RPBE": [-7.3, -3.7, -1.2], "range": [1.7, 1.5, 1.3], "range_without_RPBE": [1.7, 1.5, 1.3]}}, "backward": {"rev-vdW-DF2_zero_point_change_to_the_top_eV": -0.05, "rev-vdW-DF2_prefactor_over_the_top_at_300_°C_per_s": "7.5e+12", "log10_rate_constant_per_s": {"rev-vdW-DF2": [7.6, 8.6, 9.3], "r²SCAN+rVV10": [6.4, 7.6, 8.4], "optB88-vdW": [8.0, 8.9, 9.6], "RPBE": [6.8, 7.9, 8.7], "range": [1.6, 1.3, 1.2], "range_without_RPBE": [1.6, 1.3, 1.2]}}}, "in_rev-vdW-DF2": {"apart": {"CH3C(CH2)N*": "C to 1 Si; N to 1 Si", "CH2*": "C to 2 Si", "CH3CN*": "C to 1 Si; N to 1 Si"}, "along_the_path": {"before": {"eV_against_the_top_on_the_structures_mesh": -1.88, "parting_C1–C4_Å": 1.53, "bonded": "C to 1 Si; N to 1 Si"}, "top": {"eV_against_the_top_on_the_structures_mesh": 0.0, "parting_C1–C4_Å": 2.5, "bonded": "C to 1 Si (×2); N to 1 Si"}, "after": {"eV_against_the_top_on_the_structures_mesh": -0.12, "parting_C1–C4_Å": 3.43, "bonded": "C to 1 Si (×2); N to 1 Si"}}, "at_the_top": {"bonds_to_the_slab_Å": {"C1–Si(l)": [1.8], "C4–Si(l)": [2.05], "N9–Si(l)": [1.74]}, "own_bonds_Å": {"C1–H2": 1.1, "C1–H3": 1.09, "C4–C5": 1.5, "C5–H6": 1.1, "C5–H7": 1.1, "C5–H8": 1.1, "C4–N9": 1.29}, "bader_charge_e": -2.08, "bader_charges_e": {"C1": -0.96, "H2": 0.04, "H3": 0.05, "C4": 0.22, "C5": 0.04, "H6": 0.03, "H7": 0.02, "H8": 0.03, "N9": -1.55}, "work_function_eV": {"the_layer_alone": 5.13, "with_it": 4.7}, "wavenumbers_cm-1": "231i 111 150 173 188 216 287 333 356 441 607 637 653 705 935 981 1040 1304 1335 1406 1419 1456 2929 2995 3005 3036 3106", "structure_Å": "C1 0.00 0.00 4.28; H2 0.72 0.66 4.77; H3 -0.60 -0.62 4.95; C4 -2.14 1.30 4.21; C5 -1.99 1.95 5.56; H6 -2.07 1.20 6.36; H7 -1.05 2.50 5.64; H8 -2.82 2.66 5.69; N9 -2.99 0.35 3.99; Si(l) 0.37 -0.56 2.60; Si(l) -1.58 2.43 2.58; Si(l) -3.40 -0.45 2.51"}}, "run_times": ["a search for a fragment's layers with the learned potential PET-MAD (134 atoms): 4,875 s on 16 vCPUs (AMD EPYC).", "anneals by molecular dynamics, and relaxations with a learned potential, and not DFT (126 atoms): 145 s on one shared H100.", "relaxations with a learned potential, and not DFT (126 atoms): 2 s on one shared H100.", "rev-vdW-DF2 relaxation of a slab in our DFT code, 3 runs (126 atoms): 55 to 93 s each on 16 vCPUs (AMD EPYC, Intel Xeon).", "rev-vdW-DF2 single point on a slab in our DFT code, with a search for lower electronic states, 4 runs (126 to 135 atoms): 41 to 1,303 s each on 16 vCPUs (AMD EPYC, Intel Xeon).", "a search for a fragment's poses with the learned potential PET-MAD (135 atoms): 927 s on 16 vCPUs (Intel Xeon).", "a search for a step's saddles with the learned potential PET-MAD (135 atoms): 3,039 s on 16 vCPUs (AMD EPYC).", "rev-vdW-DF2 search for a saddle and its ends in our DFT code, with the learned potential PET-MAD choosing the steps (135 atoms): 1,197 s on 16 vCPUs (Intel Xeon).", "r²SCAN+rVV10 single point on a slab in our DFT code, with a search for lower electronic states, 2 runs (126 to 135 atoms): 192 to 258 s each on 16 vCPUs (AMD EPYC).", "optB88-vdW single point on a slab in our DFT code, with a search for lower electronic states, 2 runs (126 to 135 atoms): 83 to 127 s each on 16 vCPUs (AMD EPYC).", "RPBE single point on a slab in our DFT code, with a search for lower electronic states, 2 runs (126 to 135 atoms): 65 to 68 s each on 16 vCPUs (AMD EPYC).", "rev-vdW-DF2 force constants of an adsorbate by finite differences in our DFT code, 2 runs (135 atoms): 1,128 to 1,203 s each on 16 vCPUs (Intel Xeon)."]}